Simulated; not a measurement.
{"formula": "Rh4PdPt5", "space_group": "P4/mmm", "property": "relaxed structure and formation energy", "method": {"name": "r²SCAN", "program": "dft", "known_error": "On alloys and other crystals with few anions or none in our tests, it missed measured formation enthalpies by 0.05 eV per atom and volumes by 1.5% on average. Its competing phases and elements may have used any of our builds. Put on one zero, their energies agreed within 0.13 meV per atom in nine of ten, but about one magnetic run in fifty ended in another state."}, "notes": ["A learned potential took the relaxation's first steps, and DFT finished it. No distortion of lower symmetry was looked for, except any that an order of spins or orbitals brings, so the crystal may be unstable against one.", "The values with spin–orbit coupling rest on a further run, with no atom moved and the spins started along c. All the others leave it out.", "The hull is built from a list of measured and predicted phases of these elements, in the same method. Most of those were relaxed by a learned potential and then loosely by DFT, which in a few left the potential's cell as it was.", "In our tests the cohesive energies of 22 transition metals missed by 0.4 eV per atom on average, and a compound carries its elements' errors in proportion.", "The states at the Fermi level are averaged over about 0.1 eV.", "A label such as Rh1 counts that element's sites, in the structure's order.", "The formation energy is relative to fcc Rh, fcc Pd (ferromagnetic in r²SCAN, unlike the real metal; the moments lower that metal by about 10 meV per Pd atom) and fcc Pt.", "Our list of phases has no other structure of this formula, so none was compared.", "The magnetic orders were compared without spin–orbit coupling, which is strong on Rh, and can change which is lowest.", "r²SCAN can give a metal moments that are too large, or that the real one lacks, and can choose the wrong order."], "caution": "Some of these results are doubtful; see the notes after them.", "structure": {"cell": {"a": 2.742, "c": 19.541}, "sites": [["Rh", "2g", 0, 0, 0.2018], ["Rh", "2g", 0, 0, 0.3999], ["Pd", "1a", 0, 0, 0], ["Pt", "1d", 0.5, 0.5, 0.5], ["Pt", "2h", 0.5, 0.5, 0.1036], ["Pt", "2h", 0.5, 0.5, 0.3009]], "relaxed_in": "r²SCAN", "before_relaxation": {"source": "a calculated one from the Alexandria database", "space_group": "P4/mmm", "cell": {"a": 2.767, "c": 19.605}, "sites": [["Rh", "2g", 0, 0, 0.2025], ["Rh", "2g", 0, 0, 0.4004], ["Pd", "1a", 0, 0, 0], ["Pt", "1d", 0.5, 0.5, 0.5], ["Pt", "2h", 0.5, 0.5, 0.1036], ["Pt", "2h", 0.5, 0.5, 0.3011]]}}, "values": {"formation_energy_eV_per_atom": -0.028, "energy_above_hull_meV_per_atom": 3, "cohesive_energy_eV_per_atom": 5.45, "band_gap_eV": 0.0, "states_at_fermi_level_per_eV_per_atom": 1.28, "unenhanced_sommerfeld_coefficient_mJ_per_K2_per_mol_of_atoms": 3.02, "density_g_per_cm3": 16.88, "volume_Å3_per_atom": 14.69, "magnetic_order": "ferrimagnetic", "kind_of_order_is_decided_in_this_method": false, "net_moment_μB_per_formula_unit": 0.93, "formation_energy_with_spin_orbit_eV_per_atom": -0.036, "band_gap_with_spin_orbit_eV": 0.0, "states_at_fermi_level_with_spin_orbit_per_eV_per_atom": 1.4, "dimensions_of_bonding": 3, "is_polar": false, "nearest_neighbours_Å": {"Rh–Pt": 2.73, "Pd–Pd": 2.74, "Pt–Pt": 2.74}, "neighbours": {"Rh1": "8 Pt (4 at 2.73 and 4 at 2.74 Å) and 4 Rh at 2.74 Å [cuboctahedron]", "Rh2": "8 Pt (4 at 2.74 and 4 at 2.75 Å) and 4 Rh at 2.74 Å [cuboctahedron]", "Pd": "4 Pd at 2.74 Å and 8 Pt at 2.80 Å [cuboctahedron]", "Pt1": "4 Pt at 2.74 Å and 8 Rh at 2.75 Å [cuboctahedron]", "Pt2": "4 Rh at 2.73 Å, 4 Pt at 2.74 Å and 4 Pd at 2.80 Å [cuboctahedron]", "Pt3": "8 Rh at 2.74 Å and 4 Pt at 2.74 Å [cuboctahedron]"}, "shortest_distances_of_other_pairs_Å": {"Rh–Pd": 3.94}, "lowest_mixture_of_other_formulas": [{"formula": "RhPt", "space_group": "I4_1/amd", "share_of_atoms": 0.8, "formation_energy_eV_per_atom": -0.029, "structure_is_from": "Alexandria"}, {"formula": "PdPt", "space_group": "R-3m", "share_of_atoms": 0.2, "formation_energy_eV_per_atom": -0.04, "structure_is_from": "the Materials Project"}], "energy_above_that_mixture_meV_per_atom": 3}, "notes_on_the_results": {"notes": ["The magnetic order is undecided, since the lowest states are too close to rank with confidence."]}, "run_times": {"relaxation_and_ground_state": ["The learned potential PET-MAD, first guess at the structure, which DFT may not use (10 atoms): 17 s on 4 vCPUs (AMD EPYC).", "r²SCAN single point, 64 runs (10 atoms): from 16 s (64 k-points, spin-polarised) to 1.8 min (288 k-points, spin-polarised, light settings) on 4 vCPUs (AMD EPYC), summing to 53 min.", "r²SCAN single point, 2 runs (10 atoms, 676 k-points, spin-polarised): 20 to 23 s each on 16 vCPUs (AMD EPYC).", "r²SCAN relaxation, 2 runs (10 atoms, 256 k-points, spin-polarised, 6 steps): 3.7 to 3.8 min each on 16 vCPUs (AMD EPYC).", "r²SCAN single point, 10 runs (20 atoms, spin-polarised, light settings): from 72 s (162 k-points) to 3.8 min (169 k-points) on 16 vCPUs (AMD EPYC), summing to 23 min.", "r²SCAN relaxation (10 atoms, 256 k-points, spin-polarised, 5 steps): 22 s on 16 vCPUs (AMD EPYC).", "r²SCAN single point with band energies (10 atoms, 676 k-points, bands at 177 k-points, spin-polarised): 29 s on 16 vCPUs (AMD EPYC).", "r²SCAN single point with density of states (10 atoms, 162 k-points, 1,296-point k-mesh for the density of states, spin-polarised): 18 s on 16 vCPUs (AMD EPYC).", "r²SCAN+SOC single point with density of states (10 atoms, 162 k-points, 1,296-point k-mesh for the density of states): 49 s on 16 vCPUs (AMD EPYC).", "Together these used 12 vCPU-hours."]}}